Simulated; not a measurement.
{"formula": "MgBe2As2", "space_group": "P-3m1", "property": "phonon spectrum", "method": {"name": "harmonic phonons by finite displacements in r²SCAN", "program": "The DFT code for the forces and phonopy 4.13 for the interpolation, with our own scripts for the force constants and sums", "known_error": "In our tests of r²SCAN on insulators without moments, the highest optical frequency at Γ, without any longitudinal shift, was typically 1.3% from the measured one (91 crystals) and the entropy at 298 K 1.2% (62), with nine in ten within about 6 and 4%, but one soft polar mode was 30% too low."}, "notes": ["The force constants are from frozen waves at 8 distinct wavevectors, on a superlattice that is at least 12 Å across.", "The LO–TO splitting is from Born charges and ε∞ found by perturbation theory with r²SCAN.", "The optical frequencies at Γ are without the shift of the longitudinal modes.", "The sums over the modes are given whether or not the crystal survives to each temperature, and leave out anharmonicity and thermal expansion.", "An instability between the calculated wavevectors could be missed, as could a weak one to a uniform strain.", "The Debye temperature is that of a Debye spectrum with the same mean frequency, and can lie far from the usual one, which rests on the sound waves.", "The dispersion's lines are in the reciprocal axes of the conventional cell, and run from Γ up to the wave that doubles the primitive cell. A point with * is interpolated, which is least sure for the lowest branches, and can make a real mode imaginary. At ζ = 0 the longitudinal modes have their shift for that direction."], "values": {"has_imaginary_modes": false, "highest_frequency_cm-1": 544, "optical_frequencies_at_gamma_cm-1": [104, 104, 176, 176, 210, 235, 383, 433, 433, 448, 448, 486], "highest_longitudinal_frequency_at_gamma_cm-1": 506, "frequencies_at_zone_boundary_cm-1": {"A": [62, 62, 71, 71, 131, 178, 185, 185, 297, 399, 435, 435, 449, 449, 506], "L": [85, 95, 138, 150, 158, 183, 214, 216, 241, 370, 386, 402, 424, 485, 544], "M": [95, 100, 136, 137, 159, 201, 209, 223, 244, 370, 385, 400, 429, 493, 506]}, "dispersion_cm-1": {"(ζ, 0, 0)": {"ζ = 0": [0, 0, 0, 104, 104, 176, 210, 213, 235, 383, 433, 448, 448, 484, 486], "ζ = 1/8*": [37, 48, 82, 111, 125, 176, 193, 228, 232, 378, 425, 436, 442, 479, 488], "ζ = 1/4": [76, 79, 114, 143, 152, 180, 187, 225, 239, 370, 399, 409, 431, 485, 495], "ζ = 3/8*": [89, 108, 113, 144, 166, 193, 198, 227, 242, 368, 384, 400, 429, 491, 502], "ζ = 1/2": [95, 100, 136, 137, 159, 201, 209, 223, 244, 370, 385, 400, 429, 493, 506]}, "(ζ, ζ, 0)": {"ζ = 0": [0, 0, 0, 104, 104, 176, 210, 213, 235, 383, 433, 448, 448, 484, 486], "ζ = 1/6*": [85, 109, 137, 137, 149, 180, 192, 223, 238, 369, 384, 424, 436, 476, 479], "ζ = 1/4": [115, 134, 137, 158, 178, 193, 198, 221, 229, 370, 376, 411, 438, 459, 462], "ζ = 1/3*": [130, 130, 137, 197, 197, 197, 206, 206, 210, 372, 372, 401, 443, 445, 445], "ζ = 1/2": [95, 100, 136, 137, 159, 201, 209, 223, 244, 370, 385, 400, 429, 493, 506]}, "(0, 0, ζ)": {"ζ = 0": [0, 0, 0, 104, 104, 176, 176, 210, 321, 383, 433, 433, 448, 448, 506], "ζ = 1/8*": [18, 18, 41, 101, 101, 177, 177, 207, 317, 386, 433, 433, 448, 448, 506], "ζ = 1/4*": [35, 35, 81, 92, 92, 181, 181, 200, 308, 392, 434, 434, 448, 448, 506], "ζ = 3/8*": [51, 51, 81, 81, 114, 184, 184, 187, 300, 397, 435, 435, 449, 449, 506], "ζ = 1/2": [62, 62, 71, 71, 131, 178, 185, 185, 297, 399, 435, 435, 449, 449, 506]}}, "density_of_states": {"bin_width_cm-1": 40, "percent_of_modes": [0, 2, 12, 15, 14, 15, 2, 0, 0, 12, 14, 7, 7, 1]}, "mean_frequency_cm-1": 269, "mean_frequency_by_element_cm-1": {"Mg": 193, "Be": 410, "As": 167}, "debye_temperature_of_the_mean_frequency_K": 516, "widest_gap_cm-1": 45, "branch_groups": [{"branches": 9, "range_cm-1": [0, 321], "kinetic_energy_percent": {"As": 63, "Mg": 33}}, {"branches": 6, "range_cm-1": [366, 544], "kinetic_energy_percent": {"Be": 93}}], "zero_point_energy_meV_per_atom": 50.1, "vibrational_free_energy_meV_per_atom": {"50 K": 50, "100 K": 48, "200 K": 36, "298 K": 15, "600 K": -88, "1000 K": -283}, "vibrational_entropy_J_per_K_mol_atoms": {"50 K": 1.5, "100 K": 6.4, "200 K": 16.4, "298 K": 24.3, "600 K": 40.2, "1000 K": 52.6}, "isochoric_heat_capacity_J_per_K_mol_atoms": {"50 K": 4.0, "100 K": 10.5, "200 K": 18.1, "298 K": 21.2, "600 K": 23.9, "1000 K": 24.6}, "isochoric_specific_heat_at_298_K_J_per_g_K": 0.552, "mean_on_site_force_constant_N_per_m": {"Mg": 58, "Be": 93, "As": 152}, "rms_displacement_along_one_axis_at_298_K_Å": {"Mg": 0.108, "Be": 0.1, "As": 0.079}, "rms_displacement_along_one_axis_at_0_K_Å": {"Mg": 0.063, "Be": 0.072, "As": 0.04}, "rms_displacement_by_axis_at_298_K_Å": {"Mg": {"c": 0.105, "perpendicular to c": 0.11}, "Be": {"c": 0.106, "perpendicular to c": 0.096}, "As": {"c": 0.081, "perpendicular to c": 0.079}}}, "structure": {"cell": {"a": 3.779, "c": 6.416}, "sites": [["Mg", "1a", 0, 0, 0], ["Be", "2d", "1/3", "2/3", 0.375], ["As", "2d", "1/3", "2/3", 0.7362]], "relaxed_in": "r²SCAN", "starting_structure": "a calculated one from the Materials Project"}, "ground_state": {"method": "r²SCAN", "program": "dft", "energy_above_hull_meV_per_atom": 0, "magnetic_order": "none"}, "notes_on_the_results": {"notes": ["The zone's boundary is listed only where a wave doubles the cell. The softest mode there has 70% of its kinetic energy on As and 23% on Mg, and moves the atoms mostly perpendicular to c. Mg moves furthest.", "The remaining notes are on the crystal's structure and ground state.", "At its size, the gap in r²SCAN is typically 20 to 40% too narrow, by our tests, and can be under half the real one."]}, "run_times": {"this_property": ["r²SCAN single point, 7 runs (5 atoms, 864 k-points): 22 to 40 s each on 4 vCPUs (AMD EPYC), summing to 3.2 min.", "r²SCAN single point, 34 runs: from 13 s (10 atoms, 432 k-points) to 41 s (20 atoms, 216 k-points) on 16 vCPUs (AMD EPYC), summing to 13 min.", "r²SCAN DFPT permittivity and Born charges with their ground state (5 atoms, 240 k-points, 648-point k-mesh for the density and further k-points of its own for the field's response): 52 s on 4 vCPUs (Intel Xeon Platinum 8259CL).", "phonopy, phonon spectrum and thermal properties from given force constants (5 atoms): 2 s on 4 vCPUs (AMD EPYC).", "phonopy, phonon density of states from given force constants (5 atoms): 2 s on 4 vCPUs (Intel Xeon).", "phonopy, phonon dispersion from given force constants (5 atoms): 1 s on 4 vCPUs (Intel Xeon).", "Together these used 3.8 vCPU-hours."]}}